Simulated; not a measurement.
{"formula": "Tl2HgSiTe4", "space_group": "I-42m", "property": "relaxed structure and formation energy", "method": {"name": "r²SCAN+rVV10", "program": "our DFT code"}, "notes": ["A learned potential took the relaxation's first steps, and DFT finished it. No distortion of lower symmetry was looked for, except any that an order of spins or orbitals brings, so the crystal may be unstable against one.", "The values with spin–orbit coupling rest on a further run, with no atom moved. All the others leave it out. In our tests on six compounds, our DFT code and VASP differed by 0.01 eV per atom on average in the coupling's effect on the formation energy.", "The hull is built from a list of measured and predicted phases of these elements, in the same method. Most of those were relaxed by a learned potential and then loosely by DFT, which in a few left the potential's cell as it was.", "Without spin–orbit coupling, which lowers free atoms of Tl, Pb, Bi and Po, the cohesive energy is too high.", "Our list of phases has no other structure of this formula, so none was compared.", "Without spin–orbit coupling, a narrow gap in r²SCAN+rVV10 of a compound of Sb, Te, Hg or Tl can be too wide as well as too narrow."], "caution": "Some of these results are doubtful; see the notes after them.", "values": {"formation_energy_eV_per_atom": -0.257, "energy_above_hull_meV_per_atom": 0, "cohesive_energy_eV_per_atom": 2.79, "band_gap_eV": 0.62, "gap_is_direct": false, "least_direct_gap_eV": 0.86, "density_g_per_cm3": 7.58, "volume_Å3_per_atom": 31.43, "magnetic_order": "none", "formation_energy_with_spin_orbit_eV_per_atom": -0.223, "band_gap_with_spin_orbit_eV": 0.53, "least_direct_gap_with_spin_orbit_eV": 0.65, "dimensions_of_bonding": 3, "is_polar": false, "nearest_neighbours_Å": {"Si–Te": 2.55, "Hg–Te": 2.86, "Tl–Te": 3.48}, "neighbours": {"Tl": "8 Te (4 at 3.48 and 4 at 3.72 Å) and 2 Tl at 3.55 Å", "Hg": "4 Te at 2.86 Å [HgTe₄ tetrahedron, angles 91 to 120°]", "Si": "4 Te at 2.55 Å [SiTe₄ tetrahedron]", "Te": "1 Si at 2.55 Å, 1 Hg at 2.86 Å (Si–Te–Hg 82°) and 4 Tl (2 at 3.48 and 2 at 3.72 Å)"}, "shortest_distances_of_other_pairs_Å": {"Hg–Si": 3.55}, "lowest_mixture_of_other_formulas": [{"formula": "Tl2SiTe3", "space_group": "Pnma", "share_of_atoms": 0.75, "formation_energy_eV_per_atom": -0.264, "structure_is_by_analogy": true}, {"formula": "HgTe", "space_group": "F-43m", "share_of_atoms": 0.25, "formation_energy_eV_per_atom": -0.161, "structure_is_from": "the Materials Project"}], "energy_above_that_mixture_meV_per_atom": -19}, "measured": ["Measured: density 7.687 g/cm³ (tetragonal, X-ray density)."], "structure": {"cell": {"a": 8.42, "c": 7.092}, "sites": [["Tl", "4c", 0, 0.5, 0], ["Hg", "2a", 0, 0, 0], ["Si", "2b", 0, 0, 0.5], ["Te", "8i", 0.1708, 0.1708, 0.2839]], "relaxed_in": "r²SCAN+rVV10", "before_relaxation": {"source": "a calculated one, made by putting other elements into a structure from the Materials Project or the Crystallography Open Database and relaxing it with the learned potential PET-OMat", "space_group": "I-42m", "cell": {"a": 8.618, "c": 7.21}, "sites": [["Tl", "4c", 0, 0.5, 0], ["Hg", "2a", 0, 0, 0], ["Si", "2b", 0, 0, 0.5], ["Te", "8i", 0.1679, 0.1679, 0.2854]]}}, "notes_on_the_results": {"notes": ["With a gap as narrow as this crystal's, r²SCAN+rVV10 can put the wrong valley lowest, as it does in Ge.", "Through its 8 Te, Tl shares faces with 2 Tl, edges with 4 Tl, 2 Hg and 2 Si, and corners with 8 Tl, 4 Hg and 4 Si. Through its 4 Te, Hg shares edges with 4 Tl and 2 Si, and corners with 8 Tl. Through its 4 Te, Si shares edges with 4 Tl and 2 Hg, and corners with 8 Tl.", "The formation energy is relative to hcp Tl, solid Hg, diamond Si and trigonal Te.", "The relaxed crystal is itself among the listed phases, one from our own calculations.", "No moments survive from a start with parallel spins.", "The band gap is indirect, from the zone-boundary point k = (1, 0, 0) to a point near k = (0.5, 0.5, 0.26). The least direct gap lies at a point near k = (1, 0, 0.13). Here k is in the reciprocal axes of the conventional cell."], "on_the_method": {"known_error": "On compounds with a large volume per atom in our tests, it missed measured formation enthalpies by 0.06 eV per atom and volumes by 1.7% on average. Its competing phases and elements may have used any of our builds. Put on one zero, their energies agreed within 0.13 meV per atom in nine of ten, but about one magnetic run in fifty ended in another state."}}, "run_times": {"relaxation_and_ground_state": ["Our DFT code, r²SCAN+rVV10 single point, 3 runs (8 atoms): from 12 s (45 k-points) to 30 s (6×6×6 k-mesh) on 4 vCPUs (Intel Xeon), summing to 72 s.", "Our DFT code, r²SCAN+rVV10 relaxation, 2 runs (8 atoms): 32 s (32 k-points, 6 steps) and 38 s (72 k-points, 5 steps) on 4 vCPUs (Intel Xeon).", "Our DFT code, r²SCAN+rVV10 relaxation (8 atoms, 192 k-points, 4 steps): 9 s on 16 vCPUs (AMD EPYC).", "Our DFT code, r²SCAN+rVV10 single point with band energies, 5 runs (8 atoms, 5×5×5 k-mesh): from 17 s (bands at 10 k-points) to 40 s (bands at 60 k-points) on 4 vCPUs (Intel Xeon), summing to 2.4 min.", "Our DFT code, r²SCAN+rVV10+SOC single point with band energies (8 atoms, 45 k-points, bands at 12 k-points): 14 s on 16 vCPUs (Intel Xeon).", "Together these used 25 vCPU-minutes."]}}